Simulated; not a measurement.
{"formula": "BaSr6Mg2", "space_group": "C2/m", "property": "electric field gradients and quadrupole couplings", "method": {"name": "r²SCAN", "program": "dft", "known_error": "In our tests on 74 crystals, 83 quadrupole couplings of various elements lay typically 10% from the measured ones, and within 25% four times in five, though small ones can be far off."}, "notes": ["The gradients are for atoms at rest. Vzz is the tensor's principal value of largest size. A coupling is the size of eQVzz/h, for the isotope's tabulated quadrupole moment Q (Stone, IAEA, INDC(NDS)-0833, 2021). A site's number counts its element's sites in the structure's order."], "caution": "Some of these results are doubtful; see the notes after them.", "values": {"sites": {"Ba": {"Vzz_1e21_V_per_m2": -5.43, "asymmetry": 0.09, "isotope": "137Ba", "quadrupole_coupling_size_MHz": 31.0, "highest_NQR_line_MHz": 15.5}, "Sr1": {"Vzz_1e21_V_per_m2": 2.33, "asymmetry": 0.73, "isotope": "87Sr", "quadrupole_coupling_size_MHz": 17.2, "highest_NQR_line_MHz": 2.73}, "Sr2": {"Vzz_1e21_V_per_m2": 2.38, "asymmetry": 0.42, "isotope": "87Sr", "quadrupole_coupling_size_MHz": 17.6, "highest_NQR_line_MHz": 2.88}, "Sr3": {"Vzz_1e21_V_per_m2": -0.71, "asymmetry": 0.14, "isotope": "87Sr", "quadrupole_coupling_size_MHz": 5.21, "highest_NQR_line_MHz": 0.867}, "Mg": {"Vzz_1e21_V_per_m2": 0.14, "asymmetry": 0.39, "Vzz_axis": "at 37° to its shortest bond (to Sr)", "isotope": "25Mg", "quadrupole_coupling_size_MHz": 0.676, "highest_NQR_line_MHz": 0.197}}}, "structure": {"cell": {"a": 15.016, "b": 4.31, "c": 14.682, "beta": 110.9}, "sites": [["Ba", "2a", 0, 0, 0], ["Sr", "4i", 0.03, 0, 0.3231], ["Sr", "4i", 0.3064, 0, 0.128], ["Sr", "4i", 0.3248, 0, 0.4149], ["Mg", "4i", 0.3373, 0, 0.7809]], "relaxed_in": "r²SCAN", "starting_structure": "a calculated one from the Alexandria database"}, "ground_state": {"method": "r²SCAN", "program": "dft", "energy_above_hull_meV_per_atom": 44, "magnetic_order": "none", "kind_of_order_is_decided_in_this_method": false}, "notes_on_the_results": {"notes": ["At Ba, Sr1, Sr2 and Sr3, a coarser mesh of k-points may change the gradient by up to a quarter, or by 0.04 × 10²¹ V/m² where it is small.", "The remaining notes are on the crystal's structure and ground state.", "No moments are counted, by the atomic spheres and the net moment, but the run that gives the ground state's energy is spin-polarised, which the real crystal may not be. Its spin density's absolute value adds up to 0.31 μB per atom. Other results here may be for a state without spin. A rougher run with a net moment of 1 μB held in the primitive cell lay 8.8 meV per atom lower, so a state with moments probably lies lower."]}, "run_times": {"this_property": ["r²SCAN single point with electric field gradients, 2 runs (9 atoms): 19 s (480 k-points) and 48 s (960 k-points) on 16 vCPUs (AMD EPYC)."]}}